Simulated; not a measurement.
{"film": "amorphous Zr₂Al₂O₇", "guest": "Li", "charge": "0", "method": "Plane-wave PAW DFT in our DFT code, at Γ, in fixed periodic cells with one added atom of the guest. Many starts were proposed by a learned potential, and r²SCAN found every structure here, with a cutoff of 330 eV, coarse grids and a held total spin. Energies are single points at those structures, with a free spin and the program's search for lower electronic states, in r²SCAN, r²SCAN+rVV10 and PBEsol at 570 eV, and in HSE06 and DD-PBE0 at 510 eV. (The cutoffs are smooth, and the program's warnings quote their upper ends, 10% higher.) Another method may prefer another site, spin or path than r²SCAN's. DD-PBE0 is PBE0 with 1/ε∞ of exact exchange, here 0.26. A full shell with a wide gap was tested for a magnetic state only in r²SCAN. There is no spin–orbit coupling, and no thermal or zero-point term. A cell's highest filled and lowest empty Kohn–Sham levels are given where they lie at the guest, shifted for its images, which can put them outside the gap.", "cells": "The film is modelled by 6 periodic cells, with no surface, which were chosen from 8 for a low energy and a wide gap. First the learned potential PET-MAD-S 1.6 quenched them from the melt at a median rate of about 60 K/ps, with springs to keep hot anions from pairing. r²SCAN, in an earlier build of our DFT code, then aged each by keeping whichever of over 100 local disturbances lowered it, and r²SCAN+rVV10 relaxed it to zero stress. This record uses 2 of them.", "check_against_measurements": "This film and charge haven't been checked. In the method's main check, which it missed, singly charged ions' barriers in SiO₂ and As₂Se₃ were about a quarter too low. Six looser comparisons were from 56% too low to 31% too high, and four disputed or doubtful measurements were missed by factors of 2 to 9.", "known_errors": "Cells' barriers scatter by a median 21% of their mean. A missed chain leaves a barrier too high, and a missed site too low. Searched twice as hard from another seed, 11 barriers under 2.8 eV moved by a mean of 7% (37% at worst). Higher ones are usually too high: 11 moved by a mean of 12% (39% at worst), mostly downwards. The RPA, at r²SCAN's structures, differed from 113 full shells' barriers by a mean of 4%, and VASP's r²SCAN from 14 barriers by 1%. In cells four times as large, 9 barriers at charge +1 moved by a mean of 1.4%, and 3 other saddles weren't found again. Real films have rarer and deeper traps, and other defects, than a few small cells do.", "film_alone": {"atoms_in_a_cell": {"Al": 20, "O": 70, "Zr": 20}, "density_g_per_cm3": 4.74, "r²SCAN_permittivity_at_Γ_as_a_median_of_three_cells": {"static": 15.85, "optical": 3.91}, "gap_at_Γ_eV": {"r²SCAN": 4.27, "r²SCAN+rVV10": 4.26, "PBEsol": 3.74, "HSE06": 5.4, "DD-PBE0": 6.26}}, "definitions": "A cell's barrier is the highest top on the lowest chain of hops found that takes the guest from its lowest site to a site at least 10 Å away, and counts from the lowest site. The search, in r²SCAN, pulled the guest from the low sites in many directions, ran elastic bands between some of them, converged the saddles that mattered, and relaxed to both sides of each. The other methods were run only at the first site and r²SCAN's one or two highest tops, so they can miss their own highest. It's that atom's own barrier, with no field and no other defect. The charge is the whole cell's, and the barrier has no correction for its images. The film's strain energy is that of its atoms as they stand, with the guest taken away, over the untouched film. Its lasting change compares the last site with the first, each emptied and relaxed. Two of the film's atoms count as bonded up to 0.33 Å over their covalent radii's sum, unless both are Si, Ge, B or P and they share two or more N, O or C neighbours. A bond is listed as broken or made only if their distance also changes by over 0.5 Å, and a metal's contacts with metals, Si or Ge aren't listed.", "this_charge's_mean_energy_over_the_stablest_at_mid-gap_eV": {"r²SCAN": 1.44, "HSE06": 1.84}, "mean_barrier_eV": {"r²SCAN+rVV10": 1.99, "PBEsol": 1.81, "HSE06": 1.87, "DD-PBE0": 1.87}, "methods_spread_percent_of_r²SCAN's": 9, "methods_agree_on_the_cells'_order": true, "rates": {"about": "log₁₀ of the rate a second of such a move, from each method's mean barrier, with an assumed prefactor of 10¹³ a second, no field, and the film and the charge unchanged. An error of 0.2 eV is 1.5 powers of ten at 400 °C.", "100 °C": {"r²SCAN": -13.3, "r²SCAN+rVV10": -13.9, "PBEsol": -11.4, "HSE06": -12.3, "DD-PBE0": -12.3, "r²SCAN's_slowest_and_fastest_cells": [-17.8, -8.9]}, "400 °C": {"r²SCAN": -1.6, "r²SCAN+rVV10": -1.9, "PBEsol": -0.6, "HSE06": -1.0, "DD-PBE0": -1.0, "r²SCAN's_slowest_and_fastest_cells": [-4.1, 0.9]}}, "by_cell": {"cell 1": {"search": "236 pulls and 13 bands met 95 sites and 25 converged saddles, in 7,561 force calls, of which the last 3,709 gained little or nothing.", "barrier_eV": {"r²SCAN+rVV10": 2.3, "PBEsol": 2.14, "HSE06": 2.26, "DD-PBE0": 2.27}, "r²SCAN": {"lowest_site": {"film's_bonds_changed": {"broken": {"Zr–O": 2}, "made": {"Al–O": 1, "Zr–O": 3}}, "neighbours_Å": "O 1.92, O 1.94, O 2.07, O 2.07, O 2.16, Zr 2.71", "guest's_Bader_charge_e": 0.89, "cell's_moment_μB": 1.0, "film's_strain_energy_eV": 1.85, "atoms_within_3.6_Å_of_the_guest_xyz": "O -0.28 -0.37 1.86; O 1.41 -1.14 -0.68; O -1.60 1.31 0.09; O 1.03 1.77 0.35; O 0.04 0.94 -1.94; Zr 2.12 0.97 -1.37; O -0.75 -1.66 -2.00; Al -2.87 -0.01 -0.12; Zr -1.39 1.55 2.13; Zr -0.47 2.76 -1.11; O -2.48 -1.78 -0.02; Al 1.11 -1.00 2.71; Al -1.19 -0.09 -2.92; Zr -1.68 -2.00 1.91; O -2.77 -0.15 1.78; O 2.36 0.27 2.40; Zr 1.22 -2.11 -2.53; O -2.96 0.02 -1.97"}, "highest_top": {"distance_from_the_lowest_site_Å": 2.9, "film's_bonds_changed_since_then": "none", "guest's_Bader_charge_e": 0.87, "cell's_moment_μB": 1.0, "guest's_Hirshfeld_moment_μB": 0.01, "film's_strain_energy_eV": 2.44}, "hops": [{"next_site_eV": 1.25, "neighbours_there_Å": "O 1.89, O 1.90, O 1.98, O 2.03, O 2.18, Al 2.30, O 2.36, Zr 2.58", "guest_moves_Å": 4.1, "film's_largest_move_Å": 0.3}, {"top_eV": 2.02, "neighbours_at_the_top_Å": "O 1.74, O 1.81, O 2.06, Al 2.32, Zr 2.83", "next_site_eV": 1.4, "neighbours_there_Å": "O 1.78, O 1.90, O 2.01, O 2.17, Al 2.34, O 2.36, O 2.47", "guest_moves_Å": 2.6, "film's_largest_move_Å": 0.2}, {"top_eV": 2.26, "neighbours_at_the_top_Å": "O 1.69, O 1.74, O 1.79, Al 2.22, O 2.38", "next_site_eV": 0.77, "neighbours_there_Å": "O 1.83, O 1.83, O 1.89, O 2.04", "guest_moves_Å": 3.6, "film's_largest_move_Å": 0.2, "lesser_sites_passed": 2}, {"top_eV": 1.71, "neighbours_at_the_top_Å": "O 1.74, O 1.91, O 1.98, O 2.03, Zr 2.48", "next_site_eV": 0.91, "neighbours_there_Å": "O 1.84, O 1.90, O 1.93, O 2.02", "guest_moves_Å": 2.8, "film's_largest_move_Å": 1.4}], "film's_bonds_changed_at_the_end": {"broken": {"Al–O": 2}, "made": {"Al–O": 2}}, "lasting_change_in_the_film_eV": 0.56}}, "cell 2": {"search": "362 pulls and 18 bands met 87 sites and 38 converged saddles, in 10,406 force calls, of which the last 3,947 gained little or nothing.", "barrier_eV": {"r²SCAN": 1.62, "r²SCAN+rVV10": 1.68, "PBEsol": 1.48, "HSE06": 1.48, "DD-PBE0": 1.48}, "r²SCAN": {"lowest_site": {"film's_bonds_changed": {"broken": {"Al–O": 1, "Zr–O": 2}, "made": {"Al–O": 1, "Zr–O": 3}}, "neighbours_Å": "O 1.92, O 2.01, O 2.05, O 2.24", "guest's_Bader_charge_e": 0.91, "cell's_moment_μB": 1.0, "film's_strain_energy_eV": 1.97, "atoms_within_3.6_Å_of_the_guest_xyz": "O -0.77 1.24 1.25; O -1.68 -1.04 -0.37; O 1.30 -1.58 -0.08; O 0.55 1.89 -1.07; Al -0.16 2.73 0.53; O -0.25 -1.18 2.52; O 0.00 0.13 -2.87; Zr 1.05 -1.83 -2.16; Zr -1.86 0.17 2.42; Al -3.10 0.01 -0.53; O 2.50 -0.26 2.07; Al 2.90 -1.29 0.75; O -2.62 1.21 -1.72; O 3.17 1.33 -0.01; O 1.61 2.95 0.91; O 2.50 -0.37 -2.43; Zr -1.05 2.34 -2.41; Al 1.05 -3.37 0.69"}, "highest_top": {"distance_from_the_lowest_site_Å": 10.4, "film's_bonds_changed_since_then": {"broken": {"Al–O": 4, "Zr–O": 5}, "made": {"Al–O": 3, "Zr–O": 4}}, "neighbours_Å": "O 1.86, O 1.90, O 1.94, O 2.18, O 2.46", "guest's_Bader_charge_e": 0.88, "cell's_moment_μB": 1.0, "film's_strain_energy_eV": 2.67, "atoms_within_3.6_Å_of_the_guest_xyz": "O 1.21 -1.00 1.01; O 0.26 1.74 0.73; O -0.67 0.80 -1.63; O -0.11 -1.60 -1.48; Al 1.51 -1.73 -0.56; Al 0.32 0.87 2.18; Al -0.69 2.24 -0.61; O -1.06 -0.18 2.21; O 2.00 -0.32 -1.68; Zr -2.21 -0.69 -1.53; O -2.78 0.29 0.09; O -2.17 -2.43 -0.33; Zr 0.48 -0.46 -3.22; O 0.65 -3.49 -0.14"}, "hops": [{"top_eV": 1.03, "top_is": "the highest point of a pull or a band, as no saddle converged", "neighbours_at_the_top_Å": "O 1.77, O 1.77, O 1.95", "next_site_eV": 0.0, "neighbours_there_Å": "O 1.93, O 2.02, O 2.11, O 2.22", "guest_moves_Å": 0.1, "film's_largest_move_Å": 0.4}, {"top_eV": 1.51, "neighbours_at_the_top_Å": "O 1.83, O 1.90, O 2.31, Al 2.45, O 2.51", "next_site_eV": 0.37, "neighbours_there_Å": "O 1.90, O 1.96, O 1.96, O 2.03, O 2.11", "guest_moves_Å": 6.3, "film's_largest_move_Å": 0.7, "lesser_sites_passed": 2}, {"top_eV": 1.39, "neighbours_at_the_top_Å": "O 1.77, O 1.77, O 1.88, O 2.44", "next_site_eV": 0.94, "neighbours_there_Å": "O 1.85, O 1.87, O 1.99, O 2.04", "guest_moves_Å": 5.2, "film's_largest_move_Å": 0.3, "lesser_sites_passed": 2}, {"top_eV": 1.26, "neighbours_at_the_top_Å": "O 2.03, O 2.08, O 2.10, O 2.26, O 2.37, Al 2.46", "next_site_eV": 0.61, "neighbours_there_Å": "O 1.90, O 1.98, O 1.99, O 2.10, O 2.19", "guest_moves_Å": 2.9, "film's_largest_move_Å": 0.9, "lesser_sites_passed": 1}, {"top_eV": 1.2, "neighbours_at_the_top_Å": "O 1.88, O 1.93, O 1.96, O 2.49", "next_site_eV": 0.6, "neighbours_there_Å": "O 1.89, O 2.00, O 2.03, O 2.09, O 2.22", "guest_moves_Å": 0.1, "film's_largest_move_Å": 1.0, "lesser_sites_passed": 4}, {"top_eV": 1.62, "neighbours_at_the_top_Å": "O 1.86, O 1.90, O 1.94, O 2.18, O 2.46", "next_site_eV": 0.24, "neighbours_there_Å": "O 1.85, O 1.87, O 1.96, O 1.97", "guest_moves_Å": 3.7, "film's_largest_move_Å": 0.7}], "film's_bonds_changed_at_the_end": {"broken": {"Al–O": 2, "Zr–O": 3}, "made": {"Al–O": 1, "Zr–O": 3}}, "lasting_change_in_the_film_eV": -0.45}}}, "doubts": ["Some of these results are doubtful; see the notes after them."], "notes_on_the_results": {"doubts": ["In cell 1 the guest leaves the film damaged, so a lower way probably exists, which may be a collective one.", "At the lowest site in cell 2, in r²SCAN, r²SCAN+rVV10, PBEsol, HSE06 and DD-PBE0, an electron lies in the film, away from the guest.", "At the highest top in cell 2, in r²SCAN, r²SCAN+rVV10, PBEsol, HSE06 and DD-PBE0, an electron lies in the film, away from the guest."]}, "run_times": ["further relaxations at one charge, in r²SCAN at the searches' cutoff, in our DFT code, 2 runs (111 atoms): 1,220 to 1,618 s each on 16 vCPUs (AMD EPYC, AMD EPYC 9755).", "a stretch of the search for hops, in r²SCAN at the searches' cutoff, in our DFT code, 6 runs (111 atoms): 7,440 to 8,467 s each on 16 vCPUs (AMD EPYC 9755, Intel Xeon).", "a stretch of the search for hops, in r²SCAN at the searches' cutoff, in our DFT code, 2 runs (111 atoms): 285 to 620 s each on one H100.", "bands that could complete a lower chain, in r²SCAN at the searches' cutoff, in our DFT code, 2 runs (111 atoms): 42 to 111 s each on one H100.", "single points in r²SCAN, with the search for lower states, in our DFT code, 8 runs (110 to 111 atoms): 111 to 1,413 s each on 8 vCPUs (AMD EPYC, Intel Xeon).", "single points in r²SCAN, then r²SCAN+rVV10, then PBEsol, with the search for lower states, in our DFT code, 6 runs (111 atoms): 145 to 766 s each on 8 vCPUs (AMD EPYC, Intel Xeon).", "single points in HSE06, then DD-PBE0, with the search for lower states, in our DFT code, 6 runs (111 atoms): 27 to 45 s each on one H100.", "relaxations of the film with the guest taken out, in r²SCAN at the searches' cutoff, in our DFT code, 2 runs (110 atoms): 117 to 202 s each on 4 vCPUs (AMD EPYC)."]}